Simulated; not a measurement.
{"formula": "Sr2MnAlO6", "space_group": "Fm-3m", "property": "magnetic ordering temperature, exchange couplings and magnons", "method": {"name": "r²SCAN linear response, with a classical Monte Carlo", "program": "The DFT code and UppASD 6.0.2"}, "notes": ["The spins are turned slightly, with all the electrons free to relax, and the energy is mapped on E = −Σ J e·e over pairs of unit vectors, so a positive J favours parallel spins.", "The response leaves out the U with which the crystal was relaxed.", "The Curie–Weiss temperature is much rougher than an ordering temperature, and can have the wrong sign where couplings compete.", "A coupling's neighbours are the number of such pairs that an atom of its first site has, on average.", "The remaining notes are on the crystal's structure and ground state.", "r²SCAN+U can choose the wrong magnetic order, or give one to a crystal that really has none."], "caution": "Some of these results are doubtful; see the notes after them.", "values": {"curie_temperature_K": 83, "mean_field_temperature_K": 95, "curie_weiss_temperature_K": 95, "model_keeps_the_order": true, "magnon_bandwidth_meV": 16, "mean_spins_with_what_they_induce_μB": {"Mn": 3.95}, "chief_couplings": [{"pair": "Mn–Mn", "distance_Å": 5.37, "neighbours": 12, "J_meV": 1.09}, {"pair": "Mn–Mn", "distance_Å": 7.6, "neighbours": 6, "J_meV": 1.14}, {"pair": "Mn–Mn", "distance_Å": 9.31, "neighbours": 24, "J_meV": 0.2}, {"pair": "Mn–Mn", "distance_Å": 10.75, "neighbours": 12, "J_meV": 0.07}]}, "structure": {"cell": {"a": 7.601}, "sites": [["Sr", "8c", 0.25, 0.25, 0.25], ["Mn", "4a", 0, 0, 0], ["Al", "4b", 0.5, 0.5, 0.5], ["O", "24e", 0.2496, 0, 0]], "relaxed_in": "r²SCAN+U (U = 1.7 eV on Mn)", "starting_structure": "a calculated one from the Alexandria database"}, "ground_state": {"method": "r²SCAN+U", "program": "dft", "energy_above_hull_meV_per_atom": 43, "magnetic_order": "ferromagnetic"}, "notes_on_the_results": {"notes": ["An oxide or a halide without a gap is often a false metal, whose couplings can be far from the real crystal's.", "In this calculation it is a metal. The moment on O (0.22 μB) counts as induced, and not as a spin. Induced moments are by Hirshfeld's partitioning.", "All of one atom's couplings add up to: Mn +24.4 meV. The model fades them out between 12 and 24 Å, and each sum is of the faded ones, though the chief couplings are given whole.", "In the model this order is stable against every small turn, so no spiral, canting or other order lies lower.", "The magnons are from linear spin-wave theory without anisotropy, and the stiffness D of ħω = Dq² is 87 meV Å². That is an exchange stiffness A of 1.3 pJ/m. But the long waves depend too much on distant couplings for that to be given as a value. The higher magnons would be broadened by the electrons' spin flips.", "The response is on a k-mesh of 729 points, with a smearing of 0.1 eV.", "A metal's distant couplings converge slowly. In our test on 142 metals of up to 16 atoms, by the force theorem, a k-mesh 1.5 times as fine, with the couplings faded out by 36 Å, changed the mean-field temperature by a median 1%. It changed those stiffnesses and magnon speeds that we would give as values by a median 3%, and one in ten by over 14%, and it reversed the order's stability against small turns in 9 of the metals.", "The remaining notes are on the crystal's structure and ground state.", "The Mn ions lie on a symmetry axis and, by a rough count from the net moment, may have their d level partly filled. Uniform strains that split it led to no clearly lower state, but no run started from a Jahn–Teller distortion that alternates from ion to ion. So r²SCAN+U could have missed a gap that needs such a distortion, or an order of the orbitals or charges.", "The crystal comes out as a metal with its U, which suits insulators: a U favours moments, and an order of charges or orbitals that would open a gap can be missed."]}, "run_times": {"this_property": ["r²SCAN single point (10 atoms, 5×5×5 k-mesh, spin-polarised, light settings): 6 s on 4 vCPUs (AMD EPYC).", "r²SCAN single point with exchange couplings (10 atoms, 9×9×9 k-mesh, spin-polarised): 3.5 min on 4 vCPUs (Intel Xeon).", "UppASD, classical Heisenberg Monte Carlo temperature scan with the model's ground state and spin waves (1 spin and 265 couplings per cell, supercells of some thousands of spins): 4.1 min on 2 vCPUs (AMD EPYC).", "Together these used 23 vCPU-minutes."]}}